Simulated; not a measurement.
{"formula": "AcBeBrF4", "space_group": "C2/m", "property": "Bader charges", "method": {"name": "r²SCAN, with Bader's analysis of the density", "program": "our DFT code", "known_error": "In our tests on over 100 crystals, our DFT code's and VASP's mean charges of an element differed by 0.01 e in the median, and by about 0.3 e at most, in perchlorates, where our DFT code's match a calculation with all the electrons."}, "notes": ["A Bader charge is not an oxidation state: in a salt it's usually smaller, and in an alloy it also counts how the atoms share the space.", "Our own script averages the atoms' charges, and gives any maximum of the density on a bond between two like atoms of a non-metal or metalloid to those atoms.", "The values leave out spin–orbit coupling.", "The remaining notes are on the crystal's structure and ground state.", "The gap of a halide in r²SCAN is typically 25 to 35% too narrow, by our tests."], "values": {"mean_charges_e": {"Be": 1.79, "Ac": 2.45, "Br": -0.73, "F": -0.88}, "mean_basin_volumes_Å3": {"Be": 1.3, "Ac": 22.6, "Br": 38.1, "F": 15.9}}, "structure": {"cell": {"a": 10.466, "b": 7.269, "c": 6.909, "beta": 102.79}, "sites": [["Be", "4i", 0.1293, 0, 0.2507], ["Ac", "4i", 0.2567, 0, 0.8348], ["Br", "4i", 0.4622, 0, 0.2435], ["F", "4i", 0.0184, 0, 0.7724], ["F", "4i", 0.1998, 0, 0.4701], ["F", "8j", 0.1749, 0.1684, 0.1333]], "relaxed_in": "r²SCAN", "starting_structure": "a calculated one from the Alexandria database"}, "ground_state": {"method": "r²SCAN", "program": "our DFT code", "energy_above_hull_meV_per_atom": 63, "magnetic_order": "none"}, "run_times": {"this_property": ["Our DFT code, r²SCAN single point with Bader charges (14 atoms, 180 k-points): 24 s on 16 vCPUs (Intel Xeon)."]}}